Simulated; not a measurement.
{"series": "The ions of IrFₙ(OH), in the gas", "what_changes": "the number of F ligands, n", "about": "These values are gathered from the members' own records, and the series may have further members that aren't given here. A pair of members is compared in the methods that have both. The methods disagree on it if two put it in opposite orders, each by more than any stated margin, and it's otherwise too close to tell if one is within that margin. Signs are counted likewise. A percentage is null where the mean size is within the margin. Agreement between methods doesn't show that they're right.", "quantities": [{"quantity": "the vertical ionisation energy, in eV", "methods_and_checks": ["Single points in PySCF, in a triple-zeta basis with diffuse functions (quadruple zeta for CCSD(T)), on ωB97X-D3(BJ) structures, with a shared spin–orbit shift and, unless the value is vertical, zero-point energy. A member may never have been made. The check that follows covers only the members that are marked as within it. On 24 measured vertical ionisation energies of transition metals' compounds (d⁰ and d¹⁰ halides and oxides, metallocenes and two carbonyls), ωB97M-V is off by a mean of 0.22 eV (2.3%), which passes the limit of 5% that was set beforehand, as do its trends."], "members": [{"member": "Ir(OH)", "note": "The lowest state of Ir(OH)⁺ at the neutral's structure differs from the neutral's by more than one electron's orbital, so a spectrum's first strong band may be another's.", "ωB97M-V": 8.76, "PBE0-D3(BJ)": 8.69, "r²SCAN-D4": 8.77, "B2GP-PLYP-D3(BJ)": 8.77, "CCSD(T)": 8.78}, {"member": "IrF2(OH)", "ωB97M-V": 10.53, "PBE0-D3(BJ)": 10.36, "r²SCAN-D4": 10.17, "B2GP-PLYP-D3(BJ)": 10.44, "CCSD(T)": 10.5}, {"member": "IrF3(OH)", "note": "The spin–orbit shift, which is only rough for a transition metal's ions, is 0.32 eV for this value. In ωB97M-V, IrF3(OH)⁺ at the neutral's structure is a mixture of spins (⟨S²⟩ is 2.34, against 2.00 for a pure triplet), and no energy is corrected for that.", "ωB97M-V": 11.56, "PBE0-D3(BJ)": 11.39, "r²SCAN-D4": 11.01, "B2GP-PLYP-D3(BJ)": 11.82, "CCSD(T)": 11.48}], "agreement": {"margin": 0.05, "all methods": {"on_each_member's_sign": {"agree": 3, "disagree": 0}, "on_each_pair's_order": {"agree": 3, "disagree": 0}}, "PBE0-D3(BJ) against ωB97M-V": {"on_each_member's_sign": {"agree": 3, "disagree": 0}, "on_each_pair's_order": {"agree": 3, "disagree": 0}, "mean_difference": -0.137, "mean_absolute_difference_as_percent_of_the_mean_size": 1.3, "mean_absolute_difference_in_changes_between_members_as_percent_of_their_mean_size": 3.6}, "r²SCAN-D4 against ωB97M-V": {"on_each_member's_sign": {"agree": 3, "disagree": 0}, "on_each_pair's_order": {"agree": 3, "disagree": 0}, "mean_difference": -0.3, "mean_absolute_difference_as_percent_of_the_mean_size": 3.0, "mean_absolute_difference_in_changes_between_members_as_percent_of_their_mean_size": 20.0}, "B2GP-PLYP-D3(BJ) against ωB97M-V": {"on_each_member's_sign": {"agree": 3, "disagree": 0}, "on_each_pair's_order": {"agree": 3, "disagree": 0}, "mean_difference": 0.06, "mean_absolute_difference_as_percent_of_the_mean_size": 1.2, "mean_absolute_difference_in_changes_between_members_as_percent_of_their_mean_size": 12.5}, "CCSD(T) against ωB97M-V": {"on_each_member's_sign": {"agree": 3, "disagree": 0}, "on_each_pair's_order": {"agree": 3, "disagree": 0}, "mean_difference": -0.03, "mean_absolute_difference_as_percent_of_the_mean_size": 0.4, "mean_absolute_difference_in_changes_between_members_as_percent_of_their_mean_size": 3.6}}}, {"quantity": "the adiabatic ionisation energy, in eV", "methods_and_checks": ["Single points in PySCF, in a triple-zeta basis with diffuse functions (quadruple zeta for CCSD(T)), on ωB97X-D3(BJ) structures, with a shared spin–orbit shift and, unless the value is vertical, zero-point energy. A member may never have been made. Each ion has the lowest form that any start reached. Other isomers weren't searched for, and may lie lower. The check that follows covers only the members that are marked as within it. On 23 measured adiabatic ionisation energies of transition metals' compounds (small oxides, carbonyls, Cp compounds and three monofluorides), ωB97M-V is off by a mean of 0.22 eV (2.9%), which passes the limit of 5% that was set beforehand, as do its trends."], "members": [{"member": "Ir(OH)", "ωB97M-V": 8.7, "PBE0-D3(BJ)": 8.64, "r²SCAN-D4": 8.73, "B2GP-PLYP-D3(BJ)": 8.73, "CCSD(T)": 8.76}, {"member": "IrF2(OH)", "ωB97M-V": 9.88, "PBE0-D3(BJ)": 9.76, "r²SCAN-D4": 9.56, "B2GP-PLYP-D3(BJ)": 9.71, "CCSD(T)": 9.82}, {"member": "IrF3(OH)", "note": "The methods disagree on the spin of IrF3(OH)⁺: the triplet is lower in r²SCAN-D4, by up to 0.17 eV. The relaxed IrF3(OH)⁺ is taken as the singlet in every method.", "ωB97M-V": 11.27, "PBE0-D3(BJ)": 11.22, "r²SCAN-D4": 11.19, "B2GP-PLYP-D3(BJ)": 11.09, "CCSD(T)": 11.2}], "agreement": {"margin": 0.05, "all methods": {"on_each_member's_sign": {"agree": 3, "disagree": 0}, "on_each_pair's_order": {"agree": 3, "disagree": 0}}, "PBE0-D3(BJ) against ωB97M-V": {"on_each_member's_sign": {"agree": 3, "disagree": 0}, "on_each_pair's_order": {"agree": 3, "disagree": 0}, "mean_difference": -0.0767, "mean_absolute_difference_as_percent_of_the_mean_size": 0.8, "mean_absolute_difference_in_changes_between_members_as_percent_of_their_mean_size": 2.7}, "r²SCAN-D4 against ωB97M-V": {"on_each_member's_sign": {"agree": 3, "disagree": 0}, "on_each_pair's_order": {"agree": 3, "disagree": 0}, "mean_difference": -0.123, "mean_absolute_difference_as_percent_of_the_mean_size": 1.4, "mean_absolute_difference_in_changes_between_members_as_percent_of_their_mean_size": 13.6}, "B2GP-PLYP-D3(BJ) against ωB97M-V": {"on_each_member's_sign": {"agree": 3, "disagree": 0}, "on_each_pair's_order": {"agree": 3, "disagree": 0}, "mean_difference": -0.107, "mean_absolute_difference_as_percent_of_the_mean_size": 1.3, "mean_absolute_difference_in_changes_between_members_as_percent_of_their_mean_size": 8.2}, "CCSD(T) against ωB97M-V": {"on_each_member's_sign": {"agree": 3, "disagree": 0}, "on_each_pair's_order": {"agree": 3, "disagree": 0}, "mean_difference": -0.0233, "mean_absolute_difference_as_percent_of_the_mean_size": 0.6, "mean_absolute_difference_in_changes_between_members_as_percent_of_their_mean_size": 5.1}}}, {"quantity": "the adiabatic electron affinity, in eV", "methods_and_checks": ["Single points in PySCF, in a triple-zeta basis with diffuse functions (quadruple zeta for CCSD(T)), on ωB97X-D3(BJ) structures, with a shared spin–orbit shift and, unless the value is vertical, zero-point energy. A member may never have been made. Each ion has the lowest form that any start reached. Other isomers weren't searched for, and may lie lower. The check that follows covers only the members that are marked as within it. On 36 measured adiabatic electron affinities of transition metals' compounds (mostly oxides and carbonyls, with only two halides), ωB97M-V is off by a mean of 0.20 eV (9.8%), which passes the limit of 12% that was set beforehand, as do its trends."], "members": [{"member": "Ir(OH)", "note": "The doublet of Ir(OH)⁻ lies too close to its quartet to be sure of its spin.", "ωB97M-V": 1.16, "PBE0-D3(BJ)": 1.23, "r²SCAN-D4": 1.31, "B2GP-PLYP-D3(BJ)": 1.24, "CCSD(T)": 1.38}, {"member": "IrF2(OH)", "ωB97M-V": 2.65, "PBE0-D3(BJ)": 2.44, "r²SCAN-D4": 2.32, "B2GP-PLYP-D3(BJ)": 2.58, "CCSD(T)": 2.64}, {"member": "IrF3(OH)", "ωB97M-V": 3.92, "PBE0-D3(BJ)": 3.64, "r²SCAN-D4": 3.39, "B2GP-PLYP-D3(BJ)": 3.78, "CCSD(T)": 3.9}], "agreement": {"margin": 0.05, "all methods": {"on_each_member's_sign": {"agree": 3, "disagree": 0}, "on_each_pair's_order": {"agree": 3, "disagree": 0}}, "PBE0-D3(BJ) against ωB97M-V": {"on_each_member's_sign": {"agree": 3, "disagree": 0}, "on_each_pair's_order": {"agree": 3, "disagree": 0}, "mean_difference": -0.14, "mean_absolute_difference_as_percent_of_the_mean_size": 7.2, "mean_absolute_difference_in_changes_between_members_as_percent_of_their_mean_size": 12.7}, "r²SCAN-D4 against ωB97M-V": {"on_each_member's_sign": {"agree": 3, "disagree": 0}, "on_each_pair's_order": {"agree": 3, "disagree": 0}, "mean_difference": -0.237, "mean_absolute_difference_as_percent_of_the_mean_size": 13.1, "mean_absolute_difference_in_changes_between_members_as_percent_of_their_mean_size": 24.6}, "B2GP-PLYP-D3(BJ) against ωB97M-V": {"on_each_member's_sign": {"agree": 3, "disagree": 0}, "on_each_pair's_order": {"agree": 3, "disagree": 0}, "mean_difference": -0.0433, "mean_absolute_difference_as_percent_of_the_mean_size": 3.8, "mean_absolute_difference_in_changes_between_members_as_percent_of_their_mean_size": 8.0}, "CCSD(T) against ωB97M-V": {"on_each_member's_sign": {"agree": 3, "disagree": 0}, "on_each_pair's_order": {"agree": 3, "disagree": 0}, "mean_difference": 0.0633, "mean_absolute_difference_as_percent_of_the_mean_size": 3.2, "mean_absolute_difference_in_changes_between_members_as_percent_of_their_mean_size": 8.7}}}, {"quantity": "the peak of the total cross section for ionisation by electrons, in Å²", "methods_and_checks": ["The binary-encounter-Bethe (BEB) model, on PySCF's Hartree–Fock orbitals with its threshold moved to DFT's ionisation energy, or on G₀W₀'s levels from ωB97X-D3(BJ). Both have core potentials beyond Ne. On 1 measured peak cross section of a transition metal's compound, BEB on Hartree–Fock's levels is off by 0.30 Å² (2.0%), but that is too few to judge."], "members": [{"member": "Ir(OH)", "BEB on Hartree–Fock's levels": 8.36, "BEB on G₀W₀'s levels": 9.65}, {"member": "IrF2(OH)", "BEB on Hartree–Fock's levels": 8.12, "BEB on G₀W₀'s levels": 10.2}, {"member": "IrF3(OH)", "BEB on Hartree–Fock's levels": 8.33, "BEB on G₀W₀'s levels": 10.6}], "agreement": {"BEB on G₀W₀'s levels against BEB on Hartree–Fock's levels": {"on_each_member's_sign": {"agree": 3, "disagree": 0}, "on_each_pair's_order": {"agree": 1, "disagree": 2}, "mean_difference": 1.88, "mean_absolute_difference_as_percent_of_the_mean_size": 22.7, "mean_absolute_difference_in_changes_between_members_as_percent_of_their_mean_size": 408.3}}}, {"quantity": "the mean static electronic polarisability, in Å³", "methods_and_checks": ["ωB97M-V without its VV10 term, in PySCF, with all electrons in x2c-TZVPPall and diffuse functions. The polarisability is the electronic part alone, from the dipole in small static fields. The check that follows covers only the members that are marked as within it. On 16 measured polarisabilities (of hydrides, halides, three metallocenes and OsO4), ωB97M-V is off by a mean of 0.31 Å³ (3.6%), which passes the limit of 6% that was set beforehand, as do its trends."], "members": [{"member": "Ir(OH)", "ωB97M-V": 7.3}, {"member": "IrF2(OH)", "ωB97M-V": 6.36}, {"member": "IrF3(OH)", "ωB97M-V": 7.11}]}]}